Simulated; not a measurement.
{"formula": "K3Ag2PbCl9", "space_group": "P-3m1", "property": "orbital make-up of the electronic states", "method": {"name": "r²SCAN+rVV10, with Löwdin's projections of the states", "program": "our DFT code", "known_error": "In our tests on 61 crystals, our DFT code and VASP agreed within 0.05 eV on a centre and 1 point on a share nine times in ten, but another choice of orbitals often changes a share by 10 to 60% of itself, and typically moves a centre by 0.1 eV, or by 0.3 for an early metal's d and 0.7 for a metal's p."}, "notes": ["Our DFT code projects the states on free atoms' orbitals, made orthogonal by Löwdin's method, and our own script averages over energy, so counts and shares are approximate.", "A shell's centre is the mean energy of the middle 80% of its filled states, over all its element's atoms, and its marks are the means around their 10% and 90% points. Its count includes its share of the bonds, so a formally empty shell has one too.", "Energies are from the Fermi level, and states are counted down to −12 eV, or −17 for K 3p, Pb 6s, Pb 6p and Cl 3p. A shell may have gaps between its marks, so its centre is a mean and needn't be a level. Weight in a distant band can pull a mark far out, and the centre too.", "Densities of states are of both spins, and are converged to about 5%, except beside narrow peaks and in dips. Those at the Fermi level are averaged over about 0.1 eV, so beside a steep edge they take in its tail.", "The empty d shell of K isn't projected on, though those of Ca, Sr and Ba are. So the other atoms' figures take in part of that weight, and can read up to about a fifth higher than they would beside one of those three.", "The rest of the states lies in shells that aren't named, such as most elements' outer s, or in no orbital, as between the atoms. Most metals' empty p shells aren't projected on, so their neighbours' counts and shares take in part of that weight.", "These states are calculated without spin–orbit coupling, which would split Pb 6p."], "caution": "The crystal's structure or ground state is in some doubt; see the notes after the results.", "values": {"filled_shells": {"K 3p": {"electrons_per_atom": 6.0, "centre_eV": -13.17, "lower_mark_eV": -13.2, "upper_mark_eV": -13.1}, "Ag 4d": {"electrons_per_atom": 9.6, "centre_eV": -3.25, "lower_mark_eV": -4.8, "upper_mark_eV": -1.4}, "Pb 6s": {"electrons_per_atom": 1.7, "centre_eV": -7.13, "lower_mark_eV": -11.5, "upper_mark_eV": -1.4}, "Pb 6p": {"electrons_per_atom": 1.5, "centre_eV": null, "lower_mark_eV": null, "upper_mark_eV": -2.0}, "Cl 3p": {"electrons_per_atom": 5.6, "centre_eV": -2.68, "lower_mark_eV": -4.7, "upper_mark_eV": -1.5}}, "states_at_the_fermi_level_per_eV_per_atom": 0.34, "mean_states_per_eV_per_atom_in_ranges_from_the_fermi_level": {"−1.5 to 0 eV": 0.26, "−0.3 to 0 eV": 0.34, "0 to 0.3 eV": 0.22, "0 to 1.5 eV": 0.089}, "shares_at_the_fermi_level_percent": {"Cl 3p": 57, "Ag 4d": 34, "Pb 6s": 4, "Pb 6p": 1, "the rest": 4}, "states_at_the_fermi_level_per_eV_per_atom_of_its_element": {"Ag 4d": 0.86, "Pb 6s": 0.19, "Pb 6p": 0.075, "Cl 3p": 0.32}}, "structure": {"cell": {"a": 7.287, "c": 9.132}, "sites": [["K", "1a", 0, 0, 0], ["K", "2d", "1/3", "2/3", 0.2814], ["Ag", "2d", "1/3", "2/3", 0.8409], ["Pb", "1b", 0, 0, 0.5], ["Cl", "3e", 0.5, 0, 0], ["Cl", "6i", 0.1692, 0.8308, 0.6746]], "relaxed_in": "r²SCAN+rVV10", "starting_structure": "a calculated one from the Alexandria database"}, "ground_state": {"method": "r²SCAN+rVV10", "program": "our DFT code", "energy_above_hull_meV_per_atom": 58, "magnetic_order": "none"}, "notes_on_the_results": {"notes": ["Part of Pb 6p lies far down, among the s bands, which pull its lower mark down to −15.2 eV, and can pull its centre too, which comes out at −6.79 eV, so neither is given as a value.", "Within 1.5 eV of the Fermi level the density of states, per eV and atom and averaged over about 0.1 eV, is highest (0.75) at the lower end of that range. Within 1.5 eV of the Fermi level it is lowest (0.000) at the upper end of that range.", "The remaining notes are on the crystal's structure and ground state.", "The ground state's Fermi level lies about 1.0 eV below a gap of about 2.5 eV, with 2 holes between them for every 15 atoms.", "In our runs, under 1% of the halogen-rich crystals that began from a measured structure were metals without moments. So the real crystal may distort, split its valences or take moments, and have a gap, though HSE06 seldom opened one in such a metal's own structure."]}, "run_times": {"this_property": ["Our DFT code, r²SCAN+rVV10 single point with density of states (15 atoms, 144 k-points, 968-point k-mesh for the density of states): 42 s on 16 vCPUs (Intel Xeon)."]}}